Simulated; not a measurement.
{"formula": "Ca2ZnAsP", "space_group": "Cmc2_1", "property": "band gap under pressure", "method": {"name": "r²SCAN, from cells of slightly less and more volume with the shape and atoms relaxed, at 0 K", "program": "dft", "known_error": "In our tests of r²SCAN on nine mostly stiff crystals without moments, the gap's dE/d ln V was on average 1.0 eV from the measured one and its dE/dP 7 meV per GPa, though a soft crystal's error per GPa can be many times that."}, "notes": ["The remaining notes are on the crystal's structure and ground state.", "The gap in r²SCAN is typically 20 to 30% too narrow, by our tests."], "caution": "Some of these results are doubtful; see the notes after them.", "structure": {"cell": {"a": 4.141, "b": 15.839, "c": 6.933}, "sites": [["Ca", "4a", 0, 0.0289, 0], ["Ca", "4a", 0, 0.1999, 0.3196], ["Zn", "4a", 0, 0.4071, 0.1498], ["As", "4a", 0, 0.1711, 0.7435], ["P", "4a", 0, 0.4391, 0.7925]], "relaxed_in": "r²SCAN", "starting_structure": "a calculated one from the Open Quantum Materials Database"}, "values": {"gap_slope_with_pressure_meV_per_GPa": -37.0, "gap_slope_with_log_volume_eV": 1.92, "least_direct_gap_slope_with_log_volume_eV": null, "hydrostatic_bulk_modulus_GPa": 51.9}, "ground_state": {"method": "r²SCAN", "program": "dft", "energy_above_hull_meV_per_atom": 5, "band_gap_eV": 1.26, "magnetic_order": "none"}, "notes_on_the_results": {"notes": ["With 2% less and more volume (steps of 0.02 in ln V), and the shape and atoms relaxed, the pressure changes by +1.07 and −1.00 GPa, which is a bulk modulus of 51.9 GPa. Each 1% of volume changes a by 0.19%, b by 0.24% and c by 0.57%.", "The r²SCAN gap changes by −40 meV when squeezed and by +37 meV when stretched, so dE/d ln V is 1.92 eV and dE/dP is −37.0 meV per GPa.", "The least direct gap changes by +7 meV when squeezed and by −18 meV when stretched. Those make no single slope. The squeezed side alone gives a dE/d ln V of −0.33 eV and the stretched side −0.90, and neither counts as a result."]}, "run_times": {"this_property": ["r²SCAN relaxation in a fixed cell, 6 runs (10 atoms, 162 k-points): from 13 s (3 steps) to 27 s (4 steps) on 16 vCPUs, summing to 1.9 min.", "r²SCAN single point with band energies, 3 runs (10 atoms, 48 k-points): from 20 s (bands at 27 k-points) to 23 s (bands at 50 k-points) on 4 vCPUs (AMD EPYC), summing to 65 s.", "Together these used 35 vCPU-minutes."]}}